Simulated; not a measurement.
{"formula": "La2Mn2O7", "space_group": "Fd-3m", "property": "electric field gradients and quadrupole couplings", "method": {"name": "r²SCAN+U (U = 1.7 eV on Mn)", "program": "dft", "known_error": "In our tests on 74 crystals, none a known magnet or with a U, 83 quadrupole couplings lay typically 10% from the measured ones, but small ones can be far off, and in four salts with nearly degenerate d orbitals Fe's Mössbauer splittings were mostly 1.6 to 3 times too large."}, "notes": ["The gradients are for atoms at rest. Vzz is the tensor's principal value of largest size. A coupling is the size of eQVzz/h, for the isotope's tabulated quadrupole moment Q (Stone, IAEA, INDC(NDS)-0833, 2021). A site's number counts its element's sites in the structure's order.", "The gradients are those of the magnetic state, whose order, uneven filling of the orbitals or slight distortion can give a site a gradient or an asymmetry that the structure's symmetry forbids. Where it makes a site's atoms differ, the largest is given. An NQR line leaves out the hyperfine field of that order, which would split it.", "The remaining notes are on the crystal's structure and ground state.", "In our tests on oxides, the gap in r²SCAN with a U missed measured ones by 0.5 eV on average, and was about as often too wide as too narrow.", "r²SCAN+U can choose the wrong magnetic order, or give one to a crystal that really has none."], "values": {"sites": {"La": {"Vzz_1e21_V_per_m2": -20.4, "asymmetry": 0.0, "isotope": "139La", "quadrupole_coupling_size_MHz": 102, "highest_NQR_line_MHz": 21.8}, "Mn": {"Vzz_1e21_V_per_m2": 1.73, "asymmetry": 0.0, "Vzz_axis": "along ⟨111⟩", "isotope": "55Mn", "quadrupole_coupling_size_MHz": 13.8, "highest_NQR_line_MHz": 4.14}, "O1": {"Vzz_1e21_V_per_m2": 0.0}, "O2": {"Vzz_1e21_V_per_m2": 8.65, "asymmetry": 0.68, "isotope": "17O", "quadrupole_coupling_size_MHz": 5.35, "highest_NQR_line_MHz": 1.49}}}, "structure": {"origin_choice": 2, "cell": {"a": 10.285}, "sites": [["La", "16c", 0, 0, 0], ["Mn", "16d", 0.5, 0.5, 0.5], ["O", "8a", 0.125, 0.125, 0.125], ["O", "48f", 0.4286, 0.125, 0.125]], "relaxed_in": "r²SCAN+U (U = 1.7 eV on Mn)", "starting_structure": "a guess, made by putting other elements into another crystal's structure, and relaxing or resizing it with learned potentials"}, "ground_state": {"method": "r²SCAN+U", "program": "dft", "energy_above_hull_meV_per_atom": 80, "magnetic_order": "ferromagnetic"}, "notes_on_the_results": {"notes": ["Among the atoms of Mn, Vzz lies along 4 different directions.", "By Löwdin's projections, Mn's d orbitals hold 4.93 electrons, and dxy + dx²−y² − (dxz + dyz)/2 − dz² is +0.03, with z along the axis of Vzz. These counts move charge from anions to cations, so they compare only between sites with like neighbours, and to about 0.03 electron. A positive imbalance makes Vzz more positive, but uneven p orbitals, which aren't counted, often outweigh it.", "The remaining notes are on the crystal's structure and ground state.", "Another structure of this formula, one from our own calculations in space group Cmc2_1, lies 63 meV per atom below the crystal.", "The gap depends on the magnetic order: on the k-points of the final runs in r²SCAN+U, an order with opposed spins at +7.8 meV per Mn has a gap about 0.3 eV wider than the given order's."]}, "run_times": {"this_property": ["r²SCAN+U single point with electric field gradients (22 atoms, 6×6×6 k-mesh, spin-polarised): 14 s on 16 vCPUs (AMD EPYC).", "r²SCAN+U single point (22 atoms, 6×6×6 k-mesh, spin-polarised): 17 s on 16 vCPUs (AMD EPYC).", "Together these used 8.3 vCPU-minutes."]}}